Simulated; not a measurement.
{"material": "Fm-3m TaN(100) on P6₃/mcm Y₅Si₃(10-10)", "family": "joints between two conductors", "design": {"substrate": "Y5Si3", "film": "TaN Fm-3m", "fit": 1}, "method": "One abrupt interface between two stoichiometric slabs in vacuum, at 0 K, with the film strained to the substrate. Each crystal was relaxed beforehand in r²SCAN+rVV10 in VASP. The learned potential PET-MAD ranked its faces and endings, and with D3 chose the arrangement, and but for a ferromagnet set the film's thinning and inner displacements and each slab's far face, which DFT holds as they are. r²SCAN+rVV10 in our DFT code (PAW, 480 eV, dipole correction) relaxed up to 6 Å on each side of the interface, and the same atoms of each slab alone, for up to three pairs of endings. The values are those of the pair with the highest work of separation less what its two cuts cost in the potential.", "check_against_measurements": {"summary": "The works were compared with published values for 30 pairs. The 6 pairs of solid elements, whose values rest on estimated surface energies, were 0.27 J/m² off (root mean square), but the 24 of a metal on a carbide, nitride or boride, mostly measured as liquid drops and then raised by 28% (the median by which the solid metals' calculated surface energies exceed their liquids' measured surface tensions), were 1.3 J/m² too high on average, and their differences hardly beat predicting none (1.15 against 1.26 J/m²). The work functions of 41 faces, nearly all of elements, were 0.31 eV off, and 0.11 eV too low on average. Works between other compounds, and the distance, are unchecked. About a fifth of the library was added after this comparison: most of its magnets, ordered alloys and semimetals, every crystal of over 24 atoms, and those with Pr, Nd or a noble gas.", "properties": {"work of separation": {"bar": "missed, with an error in a change of 1.18 J/m², against a bar of 0.45 and 1.44 for predicting no change", "least_change_taken_as_resolved": "1.45 J/m²"}, "contact potential": {"bar": "missed, with an error in a change of 0.41 eV, against a bar of 0.30 and 0.82 for predicting no change", "least_change_taken_as_resolved": "0.45 eV"}}}, "known_limit": "Where a line on other endings gives only their values, their warnings weren't printed. Such an ending may have a field, charge in its bands, next to no gap or rearranged atoms, as about half of those in a test of junctions did.", "warnings": ["Nothing tests whether the two crystals would react, or whether this interface could be grown. Other faces, endings or oxygen contents can give very different values."], "caution": "Some of these results are doubtful; see the notes after them.", "substrate": {"formula": "Y5Si3", "space_group": "P6_3/mcm", "lattice_lengths_A": [8.437, 8.437, 6.378], "face": "(10-10)", "cells_in_the_ending": 1, "outer_planes_before_relaxing": "Y₂, Y₂ at 0.7 Å, Si₂ at 1.1 Å, Si₂ at 2.6 Å", "bare_work_function_eV": 3.0}, "film": {"formula": "TaN", "space_group": "Fm-3m", "lattice_lengths_A": [4.389, 4.389, 4.389], "face": "(100)", "cells_in_the_ending": 1, "outer_planes_before_relaxing": "TaN, TaN at 2.2 Å", "bare_work_function_eV": 3.51}, "fit": "12 cells of TaN(100) on 2 of Y₅Si₃(10-10), with [010] along [1-210], in 107.6 Å² and 208 atoms; the film is strained by −3.1% and −3.9% in the plane and +2.0% along its normal", "values": {"work_of_separation_J_per_m2": 2.25, "shortest_distance_across_A": 2.41, "contact_potential_eV": 0.51}, "standard_errors": {}, "definitions": {"work_of_separation_J_per_m2": "The energy to part the interface into two relaxed slabs, with the film still strained.", "shortest_distance_across_A": "The shortest distance between an atom of the substrate and one of the film.", "contact_potential_eV": "The film's work function less the substrate's, on the bare faces that join."}, "search": ["the learned potential PET-MAD, with D3's dispersion, relaxed 30 placings of 3 pairs of endings, and has a work of separation of 2.11 J/m² for this one", "Y₅Si₃ ends, before relaxing and in one cell of its face, in Y₂, Y₂ at 0.7 Å, Si₂ at 1.1 Å, Si₂ at 2.6 Å", "TaN ends, before relaxing and in one cell of its face, in TaN, TaN at 2.2 Å"], "other_endings": ["in the same DFT with Y₅Si₃ ending in Si₂, Y₂ at 0.4 Å, Y₂ at 1.1 Å, Y₂Si₂ at 2.9 Å, which ranks 0.32 J/m² behind: contact potential −0.83 eV and work of separation 1.95 J/m²", "in the same DFT with Y₅Si₃ ending in Y₂Si₂, Y₂ at 1.8 Å, Y₂ at 2.4 Å, Si₂ at 2.9 Å, which ranks 0.54 J/m² behind: contact potential +0.42 eV and work of separation 1.71 J/m²"], "bonding": "shortest distance across 2.41 Å (N–Y, the film's atom first); contacts within 1.17 times their covalent radii and 0.7 Å of both atoms' shortest: N–Y 13.0 per nm² at 2.41–2.87 Å, Ta–Si 0.9 per nm² at 2.59 Å, Ta–Y 6.5 per nm² at 2.88–3.38 Å", "structure": {"cell_A": [[0.0, 8.437, 0.0], [-12.756, 0.0, 0.0], [0.0, 0.0, 40.96]], "symbols": "Y Y Si Si Y Y Y Y Si Si Si Si Y Y Y Y Y Y Si Si Y Y Y Y Si Si Si Si Y Y Y Y Y Y Si Si Y Y Y Y Si Si Si Si Y Y Y Y Y Y Si Si Y Y Y Y Si Si Si Si Y Y Y Y Ta N Ta N Ta N Ta N Ta N Ta N Ta N Ta N Ta N Ta N Ta N Ta N Ta N Ta N Ta N Ta N Ta N Ta N Ta N Ta N Ta N Ta N Ta N Ta N Ta N Ta N Ta N Ta N Ta N Ta N Ta N Ta N Ta N Ta N Ta N Ta N Ta N Ta N Ta N Ta N Ta N Ta N Ta N Ta N Ta N Ta N Ta N Ta N Ta N Ta N Ta N Ta N Ta N Ta N Ta N Ta N Ta N Ta N Ta N Ta N Ta N Ta N Ta N Ta N Ta N Ta N Ta N Ta N Ta N Ta N Ta N Ta N", "substrate_atoms": 64, "positions_from_the_learned_potential_A": [[-4.8, 2.4, 6.78], [-1.59, 6.04, 6.78], [-4.79, 5.21, 6.97], [-1.6, 3.22, 6.97], [-4.79, 7.4, 8.61], [-1.6, 1.03, 8.61], [-3.19, 4.22, 9.31], [-6.38, 4.22, 9.31], [-1.59, 6.79, 9.6], [-4.78, 1.65, 9.6], [-4.78, 5.89, 11.27], [-1.59, 2.54, 11.27], [-3.19, 8.44, 11.69], [-6.38, 8.44, 11.69], [-1.59, 5.25, 12.35], [-4.78, 3.19, 12.35], [-4.78, 6.27, 14.13], [-1.59, 2.16, 14.13], [-4.78, 0.89, 14.13], [-1.59, 7.54, 14.13], [-4.76, 3.12, 15.99], [-1.6, 5.27, 15.95], [-3.21, 8.38, 16.44], [-6.39, 0.06, 16.51], [-1.71, 2.56, 16.95], [-4.81, 5.78, 16.87], [-4.79, 1.53, 18.69], [-1.74, 6.76, 18.65], [-3.11, 4.21, 19.14], [-6.43, 4.22, 19.25], [-1.87, 1.02, 19.5], [-4.78, 7.16, 19.31], [-11.17, 2.4, 6.78], [-7.97, 6.04, 6.78], [-11.16, 5.21, 6.97], [-7.98, 3.22, 6.97], [-11.16, 7.4, 8.61], [-7.97, 1.03, 8.61], [-9.57, 4.22, 9.31], [-12.75, 4.22, 9.31], [-7.97, 6.79, 9.6], [-11.16, 1.65, 9.6], [-11.16, 5.89, 11.27], [-7.97, 2.54, 11.27], [-9.57, 8.44, 11.69], [0.0, 8.44, 11.69], [-7.97, 5.25, 12.35], [-11.16, 3.19, 12.35], [-11.16, 6.27, 14.13], [-7.97, 2.16, 14.13], [-11.16, 0.89, 14.13], [-7.97, 7.54, 14.13], [-11.09, 3.2, 15.91], [-7.82, 5.26, 15.92], [-9.57, 8.28, 16.73], [-0.01, 0.15, 16.58], [-8.01, 2.6, 16.98], [-11.41, 5.93, 16.98], [-10.96, 1.66, 18.64], [-7.77, 6.85, 18.65], [-9.65, 4.53, 18.83], [-12.69, 3.93, 18.89], [-7.89, 1.2, 19.57], [-11.77, 7.38, 19.71], [-2.46, 0.38, 33.82], [-0.33, 0.38, 34.18], [-0.33, 0.38, 31.79], [-2.46, 0.38, 31.64], [-2.45, 0.39, 28.88], [-0.33, 0.39, 29.65], [-0.34, 0.39, 26.74], [-2.45, 0.4, 26.58], [-2.53, 0.45, 24.03], [-0.38, 0.36, 24.5], [-0.26, 0.47, 22.18], [-2.38, 0.44, 21.82], [-4.59, 2.49, 33.82], [-2.46, 2.49, 34.18], [-2.46, 2.49, 31.79], [-4.59, 2.49, 31.64], [-4.58, 2.5, 28.88], [-2.46, 2.5, 29.65], [-2.45, 2.51, 26.81], [-4.59, 2.51, 26.54], [-4.54, 2.48, 24.12], [-2.43, 2.51, 24.72], [-2.43, 2.64, 21.96], [-4.56, 2.66, 21.82], [-2.46, 4.6, 33.82], [-0.33, 4.6, 34.18], [-0.33, 4.6, 31.79], [-2.46, 4.6, 31.64], [-2.45, 4.61, 28.88], [-0.33, 4.61, 29.65], [-0.34, 4.6, 26.84], [-2.46, 4.62, 26.57], [-2.45, 4.59, 24.03], [-0.34, 4.6, 24.76], [-0.3, 4.61, 21.83], [-2.43, 4.74, 21.71], [-4.59, 6.71, 33.82], [-2.46, 6.71, 34.18], [-2.46, 6.71, 31.79], [-4.59, 6.71, 31.64], [-4.58, 6.72, 28.88], [-2.46, 6.72, 29.65], [-2.46, 6.73, 26.72], [-4.57, 6.72, 26.63], [-4.62, 6.78, 23.91], [-2.5, 6.74, 24.53], [-2.26, 6.77, 21.25], [-4.47, 6.88, 21.72], [-6.71, 0.38, 33.82], [-4.59, 0.38, 34.18], [-4.59, 0.38, 31.79], [-6.71, 0.38, 31.64], [-6.71, 0.39, 28.88], [-4.58, 0.39, 29.65], [-4.57, 0.39, 26.84], [-6.7, 0.4, 26.56], [-6.61, 0.33, 24.06], [-4.57, 0.38, 24.75], [-4.51, 0.54, 21.81], [-6.73, 0.41, 21.76], [-8.84, 2.49, 33.82], [-6.71, 2.49, 34.18], [-6.71, 2.49, 31.79], [-8.84, 2.49, 31.64], [-8.83, 2.5, 28.88], [-6.71, 2.5, 29.65], [-6.71, 2.51, 26.73], [-8.82, 2.49, 26.57], [-8.9, 2.57, 24.04], [-6.73, 2.52, 24.5], [-6.64, 2.49, 22.1], [-8.8, 2.3, 21.78], [-6.71, 4.6, 33.82], [-4.59, 4.6, 34.18], [-4.59, 4.6, 31.79], [-6.71, 4.6, 31.64], [-6.71, 4.61, 28.88], [-4.58, 4.61, 29.65], [-4.58, 4.62, 26.76], [-6.69, 4.61, 26.57], [-6.7, 4.69, 24.01], [-4.57, 4.64, 24.6], [-4.59, 4.79, 21.83], [-6.75, 4.58, 21.72], [-8.84, 6.71, 33.82], [-6.71, 6.71, 34.18], [-6.71, 6.71, 31.79], [-8.84, 6.71, 31.64], [-8.83, 6.72, 28.88], [-6.71, 6.72, 29.65], [-6.68, 6.72, 26.85], [-8.82, 6.72, 26.54], [-8.72, 6.65, 24.21], [-6.62, 6.72, 24.78], [-6.81, 6.73, 21.73], [-8.85, 6.59, 21.9], [-10.96, 0.38, 33.82], [-8.84, 0.38, 34.18], [-8.84, 0.38, 31.79], [-10.96, 0.38, 31.64], [-10.96, 0.39, 28.88], [-8.83, 0.39, 29.65], [-8.82, 0.39, 26.74], [-10.96, 0.39, 26.52], [-10.97, 0.49, 24.16], [-8.78, 0.41, 24.51], [-8.91, 0.25, 22.26], [-10.94, 0.22, 21.92], [-0.33, 2.49, 33.82], [-10.96, 2.49, 34.18], [-10.96, 2.49, 31.79], [-0.33, 2.49, 31.64], [-0.33, 2.5, 28.88], [-10.96, 2.5, 29.65], [-10.95, 2.49, 26.85], [-0.32, 2.49, 26.56], [-0.31, 2.57, 24.08], [-10.97, 2.49, 24.77], [-10.96, 2.45, 21.51], [-0.34, 2.5, 21.59], [-10.96, 4.6, 33.82], [-8.84, 4.6, 34.18], [-8.84, 4.6, 31.79], [-10.96, 4.6, 31.64], [-10.96, 4.61, 28.88], [-8.83, 4.61, 29.65], [-8.81, 4.6, 26.83], [-10.95, 4.61, 26.6], [-10.96, 4.54, 24.23], [-8.81, 4.58, 24.74], [-8.86, 4.43, 21.79], [-11.05, 4.82, 20.75], [-0.33, 6.71, 33.82], [-10.96, 6.71, 34.18], [-10.96, 6.71, 31.79], [-0.33, 6.71, 31.64], [-0.33, 6.72, 28.88], [-10.96, 6.72, 29.65], [-10.96, 6.72, 26.74], [-0.33, 6.72, 26.54], [-0.37, 6.61, 24.11], [-10.96, 6.76, 24.52], [-10.87, 6.39, 22.27], [-0.25, 6.76, 21.92]], "relaxed_positions_A": [[-4.8, 2.4, 6.78], [-1.59, 6.04, 6.78], [-4.79, 5.21, 6.97], [-1.6, 3.22, 6.97], [-4.79, 7.4, 8.61], [-1.6, 1.03, 8.61], [-3.19, 4.22, 9.31], [-6.38, 4.22, 9.31], [-1.59, 6.79, 9.6], [-4.78, 1.65, 9.6], [-4.78, 5.89, 11.27], [-1.59, 2.54, 11.27], [-3.19, 8.44, 11.69], [-6.38, 8.44, 11.69], [-1.59, 5.25, 12.35], [-4.78, 3.19, 12.35], [-4.78, 6.27, 14.13], [-1.59, 2.16, 14.13], [-4.78, 0.89, 14.13], [-1.59, 7.54, 14.13], [-4.75, 3.17, 15.98], [-1.55, 5.28, 15.99], [-3.2, 8.44, 16.45], [-6.36, 0.03, 16.49], [-1.65, 2.59, 16.95], [-4.8, 5.83, 16.96], [-4.78, 1.59, 18.54], [-1.79, 6.85, 18.68], [-3.12, 4.28, 19.09], [-6.41, 4.32, 19.2], [-1.87, 1.13, 19.5], [-4.76, 7.29, 19.42], [-11.17, 2.4, 6.78], [-7.97, 6.04, 6.78], [-11.16, 5.21, 6.97], [-7.98, 3.22, 6.97], [-11.16, 7.4, 8.61], [-7.97, 1.03, 8.61], [-9.57, 4.22, 9.31], [-12.75, 4.22, 9.31], [-7.97, 6.79, 9.6], [-11.16, 1.65, 9.6], [-11.16, 5.89, 11.27], [-7.97, 2.54, 11.27], [-9.57, 8.44, 11.69], [0.0, 8.44, 11.69], [-7.97, 5.25, 12.35], [-11.16, 3.19, 12.35], [-11.16, 6.27, 14.13], [-7.97, 2.16, 14.13], [-11.16, 0.89, 14.13], [-7.97, 7.54, 14.13], [-11.11, 3.17, 15.95], [-7.89, 5.27, 15.95], [-9.57, 8.31, 16.72], [-0.01, 0.1, 16.59], [-7.99, 2.59, 16.98], [-11.3, 5.86, 17.02], [-11.07, 1.57, 18.53], [-7.88, 6.79, 18.61], [-9.62, 4.26, 18.99], [-12.71, 3.85, 19.05], [-7.67, 1.11, 19.47], [-11.78, 7.33, 19.65], [-2.32, 0.54, 34.16], [-0.19, 0.54, 34.53], [-0.19, 0.54, 32.13], [-2.32, 0.54, 31.98], [-2.31, 0.54, 29.22], [-0.19, 0.54, 29.99], [-0.19, 0.53, 26.97], [-2.28, 0.54, 26.48], [-2.41, 0.59, 24.17], [-0.26, 0.48, 24.32], [-0.14, 0.8, 22.15], [-2.27, 0.56, 21.9], [-4.44, 2.65, 34.16], [-2.32, 2.65, 34.53], [-2.32, 2.65, 32.13], [-4.44, 2.65, 31.98], [-4.44, 2.65, 29.22], [-2.31, 2.65, 29.99], [-2.3, 2.65, 26.98], [-4.44, 2.65, 26.7], [-4.48, 2.67, 24.18], [-2.37, 2.65, 24.79], [-2.29, 2.8, 22.01], [-4.45, 2.74, 21.84], [-2.32, 4.76, 34.16], [-0.19, 4.76, 34.53], [-0.19, 4.76, 32.13], [-2.32, 4.76, 31.98], [-2.31, 4.76, 29.22], [-0.19, 4.76, 29.99], [-0.19, 4.77, 26.97], [-2.31, 4.77, 26.49], [-2.33, 4.74, 24.18], [-0.19, 4.76, 24.83], [-0.2, 4.78, 21.98], [-2.34, 4.85, 21.64], [-4.44, 6.87, 34.16], [-2.32, 6.87, 34.53], [-2.32, 6.87, 32.13], [-4.44, 6.87, 31.98], [-4.44, 6.87, 29.22], [-2.31, 6.87, 29.99], [-2.29, 6.88, 26.94], [-4.42, 6.87, 26.65], [-4.49, 6.87, 24.12], [-2.36, 6.89, 24.62], [-2.14, 6.9, 21.25], [-4.35, 6.97, 21.8], [-6.57, 0.54, 34.16], [-4.44, 0.54, 34.53], [-4.44, 0.54, 32.13], [-6.57, 0.54, 31.98], [-6.56, 0.54, 29.22], [-4.44, 0.54, 29.99], [-4.42, 0.54, 27.01], [-6.6, 0.55, 26.56], [-6.52, 0.53, 24.25], [-4.47, 0.55, 24.85], [-4.39, 0.64, 22.03], [-6.64, 0.58, 21.7], [-8.69, 2.65, 34.16], [-6.57, 2.65, 34.53], [-6.57, 2.65, 32.13], [-8.69, 2.65, 31.98], [-8.69, 2.65, 29.22], [-6.56, 2.65, 29.99], [-6.58, 2.65, 27.03], [-8.7, 2.62, 26.58], [-8.67, 2.72, 24.28], [-6.56, 2.66, 24.85], [-6.59, 2.7, 22.02], [-8.7, 2.64, 21.11], [-6.57, 4.76, 34.16], [-4.44, 4.76, 34.53], [-4.44, 4.76, 32.13], [-6.57, 4.76, 31.98], [-6.56, 4.76, 29.22], [-4.44, 4.76, 29.99], [-4.42, 4.77, 26.99], [-6.56, 4.76, 26.64], [-6.54, 4.76, 24.27], [-4.44, 4.76, 24.8], [-4.5, 4.86, 21.97], [-6.6, 4.79, 21.55], [-8.69, 6.87, 34.16], [-6.57, 6.87, 34.53], [-6.57, 6.87, 32.13], [-8.69, 6.87, 31.98], [-8.69, 6.87, 29.22], [-6.56, 6.87, 29.99], [-6.57, 6.88, 27.03], [-8.73, 6.9, 26.51], [-8.56, 6.78, 24.23], [-6.51, 6.87, 24.9], [-6.68, 6.92, 21.97], [-8.74, 6.94, 22.0], [-10.82, 0.54, 34.16], [-8.69, 0.54, 34.53], [-8.69, 0.54, 32.13], [-10.82, 0.54, 31.98], [-10.81, 0.54, 29.22], [-8.69, 0.54, 29.99], [-8.73, 0.54, 26.99], [-10.84, 0.52, 26.41], [-10.85, 0.68, 24.16], [-8.67, 0.51, 24.46], [-8.8, 0.75, 22.26], [-10.84, 0.48, 21.86], [-0.19, 2.65, 34.16], [-10.82, 2.65, 34.53], [-10.82, 2.65, 32.13], [-0.19, 2.65, 31.98], [-0.18, 2.65, 29.22], [-10.82, 2.65, 29.99], [-10.83, 2.65, 26.98], [-0.2, 2.6, 26.48], [-0.2, 2.71, 24.27], [-10.8, 2.66, 24.84], [-10.86, 2.74, 21.75], [-0.26, 2.69, 21.15], [-10.82, 4.76, 34.16], [-8.69, 4.76, 34.53], [-8.69, 4.76, 32.13], [-10.82, 4.76, 31.98], [-10.81, 4.76, 29.22], [-8.69, 4.76, 29.99], [-8.71, 4.77, 27.01], [-10.83, 4.8, 26.54], [-10.8, 4.7, 24.26], [-8.68, 4.77, 24.89], [-8.68, 4.7, 21.94], [-10.94, 4.93, 20.91], [-0.19, 6.87, 34.16], [-10.82, 6.87, 34.53], [-10.82, 6.87, 32.13], [-0.19, 6.87, 31.98], [-0.18, 6.87, 29.22], [-10.82, 6.87, 29.99], [-10.84, 6.88, 26.96], [-0.16, 6.91, 26.39], [-0.25, 6.77, 24.16], [-10.81, 6.93, 24.39], [-10.75, 6.61, 22.25], [-0.1, 6.96, 21.9]], "largest_force_eV_per_A": 0.075}, "notes_on_the_results": {"warnings": ["The interface has rearranged, moving an atom of N in TaN by 1.6 Å. The work includes that, and another search could end elsewhere."]}, "run_times": ["structure search with the learned potential PET-MAD and D3 (208 atoms): 312 s on 16 vCPUs (AMD EPYC).", "r²SCAN+rVV10 relaxation of a slab in our DFT code, 10 runs (64 to 208 atoms): 37 to 2,381 s each on 16 vCPUs (AMD EPYC, Intel Xeon).", "r²SCAN+rVV10 single point of a slab in our DFT code, 3 runs (208 atoms): 228 to 564 s each on 60 vCPUs (AMD EPYC, Intel Xeon).", "r²SCAN+rVV10 single point of a slab in our DFT code, 4 runs (64 to 144 atoms): 59 to 193 s each on 16 vCPUs (AMD EPYC, Intel Xeon)."]}